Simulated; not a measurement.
{"formula": "Y5Pb3", "space_group": "P6_3/mcm", "property": "electric field gradients and quadrupole couplings", "method": {"name": "r²SCAN", "program": "dft", "known_error": "In our tests on 74 crystals, none a known magnet or with a U, 83 quadrupole couplings lay typically 10% from the measured ones, but small ones can be far off, and in four salts with nearly degenerate d orbitals Fe's Mössbauer splittings were mostly 1.6 to 3 times too large."}, "notes": ["The gradients are for atoms at rest. Vzz is the tensor's principal value of largest size. A site's number counts its element's sites in the structure's order.", "Spin–orbit coupling is left out, which can move the gradients at and beside Pb. In our tests it moved some heavy elements' by next to nothing, and Bi's in Bi₂Se₃ by over half.", "We haven't compared a gradient at Pb with measurement, so the known error doesn't cover it.", "The gradients are those of the magnetic state, whose order, uneven filling of the orbitals or slight distortion can give a site a gradient or an asymmetry that the structure's symmetry forbids. Where it makes a site's atoms differ, the largest is given."], "caution": "Some of these results are doubtful; see the notes after them.", "structure": {"cell": {"a": 9.032, "c": 6.662}, "sites": [["Y", "4d", "1/3", "2/3", 0], ["Y", "6g", 0.239, 0, 0.25], ["Pb", "6g", 0.6066, 0, 0.25]], "relaxed_in": "r²SCAN", "starting_structure": "a calculated one from the Materials Project"}, "values": {"sites": {"Y1": {"Vzz_1e21_V_per_m2": -0.33, "asymmetry": 0.0}, "Y2": {"Vzz_1e21_V_per_m2": -4.26, "asymmetry": 0.6}, "Pb": {"Vzz_1e21_V_per_m2": 24.5, "asymmetry": 0.01, "Vzz_axis": "along c"}}}, "ground_state": {"method": "r²SCAN", "program": "dft", "energy_above_hull_meV_per_atom": 0, "magnetic_order": "ferromagnetic", "kind_of_order_is_decided_in_this_method": false}, "notes_on_the_results": {"notes": ["By Löwdin's projections, Pb's p orbital along the axis of Vzz holds 1.04 electrons, and the two across it 1.14 each on average. These counts move charge from anions to cations, so they compare only between sites with like neighbours, and to about 0.03 electron. In our tests an imbalance of under 0.2 electron followed the gradient poorly.", "At Y1 and Y2, a coarser mesh of k-points may change the gradient by up to a quarter, or by 0.04 × 10²¹ V/m² where it is small.", "The remaining notes are on the crystal's structure and ground state.", "The magnetic order is undecided, since the lowest states are too close to rank with confidence. DFT often gives a metal weak moments that the real one lacks, so this one's may not be real."]}, "run_times": {"this_property": ["r²SCAN single point with electric field gradients, 2 runs (16 atoms, spin-polarised): 47 s (288 k-points) and 65 s (490 k-points) on 16 vCPUs (AMD EPYC).", "r²SCAN single point (16 atoms, 288 k-points, spin-polarised): 52 s on 16 vCPUs (AMD EPYC).", "Together these used 44 vCPU-minutes."]}}